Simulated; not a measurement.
{"formula": "Ba4BiTe2Br", "space_group": "I4/mmm", "property": "effective masses", "method": {"name": "r²SCAN+rVV10 without spin–orbit coupling or phonons, as the bare bands' conductivity masses, averaged over each edge's carriers at 300 K", "program": "The DFT code and BoltzTraP2 26.3.1"}, "notes": ["A carrier's mass is the harmonic mean over directions.", "The distance to the next band is the least at one k-point, among the states within 0.1 eV of the edge.", "Spin–orbit coupling on its heavy atoms can change the masses markedly.", "Spin–orbit coupling splits a degenerate valence top, and can make the holes' density-of-states mass lighter.", "Coordinates of k are in the reciprocal axes of the conventional cell.", "The remaining notes are on the crystal's structure and ground state.", "The ground state's two gaps alone don't show whether spin–orbit coupling has inverted the bands.", "Without spin–orbit coupling, the gap in r²SCAN+rVV10 of a compound of Pb, Bi or Po can be far wider than the real one, as it is in PbTe and Bi₂Te₃.", "With spin–orbit coupling a gap in r²SCAN+rVV10 is usually too narrow, unless the bands are inverted, so it needn't be nearer the real one than the gap without."], "caution": "Some of these results are doubtful; see the notes after them.", "values": {"electron_mass_mₑ": 0.37, "electron_masses_by_direction_mₑ": {"in the ab plane": 0.37, "along c": 0.36}, "electron_density_of_states_mass_mₑ": 0.78, "effective_density_of_conduction_states_at_300_K_per_cm3": 1.7e+19, "conduction_bottom_at": "Γ", "distance_to_the_next_conduction_band_eV": 0.0, "hole_mass_mₑ": 0.43, "hole_masses_by_direction_mₑ": {"in the ab plane": 0.36, "along c": 0.74}, "hole_density_of_states_mass_mₑ": 0.7, "effective_density_of_valence_states_at_300_K_per_cm3": 1.5e+19, "valence_top_at": "zone-boundary point k = (0, 0, 1)", "distance_to_the_next_valence_band_eV": 0.0}, "structure": {"cell": {"a": 6.984, "c": 14.032}, "sites": [["Ba", "4c", 0, 0.5, 0], ["Ba", "4e", 0, 0, 0.2445], ["Bi", "2a", 0, 0, 0], ["Te", "4d", 0, 0.5, 0.25], ["Br", "2b", 0, 0, 0.5]], "relaxed_in": "r²SCAN+rVV10", "starting_structure": "a calculated one from the Alexandria database"}, "ground_state": {"method": "r²SCAN+rVV10", "program": "dft", "energy_above_hull_meV_per_atom": 20, "magnetic_order": "none"}, "notes_on_the_results": {"notes": ["Two bands meet at the valence top, to within 5 meV.", "Spin–orbit coupling may invert these bands, which would make these masses false."], "on_the_method": {"known_error": "Spin–orbit coupling takes much of this crystal's gap, so these masses can be far off, which our tests don't cover."}}, "run_times": {"this_property": ["r²SCAN+rVV10 single point with band energies (8 atoms, 75 k-points, bands at 20 k-points): 20 s on 4 vCPUs (Intel Xeon).", "r²SCAN+rVV10 single point with band energies, 5 runs (8 atoms, 75 k-points): from 10 s (bands at 193 k-points) to 26 s (bands at 320 k-points) on 16 vCPUs (Intel Xeon), summing to 79 s.", "BoltzTraP2, band interpolation and Boltzmann transport (8 atoms, 6 bands, 516 irreducible k-points): 8 s on 4 vCPUs (AMD EPYC).", "Together these used 23 vCPU-minutes."]}}